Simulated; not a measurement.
{"formula": "Hf4AuGeN2", "space_group": "P-6m2", "property": "relaxed structure and formation energy", "method": {"name": "r²SCAN", "program": "dft", "known_error": "On compounds other than oxides and halides in our tests, it missed measured formation enthalpies by 0.06 eV per atom and volumes by 1.6% on average. Its competing phases and elements may have used any of our builds. Put on one zero, their energies agreed within 0.13 meV per atom in nine of ten, but about one magnetic run in fifty ended in another state."}, "notes": ["A learned potential took the relaxation's first steps, and DFT finished it. No distortion of lower symmetry was looked for, except any that an order of spins or orbitals brings, so the crystal may be unstable against one.", "The values with spin–orbit coupling rest on a further run, with no atom moved. All the others leave it out.", "The hull is built from a list of measured and predicted phases of these elements, in the same method. Most of those were relaxed by a learned potential and then loosely by DFT, which in a few left the potential's cell as it was.", "In our tests the cohesive energies of 22 transition metals missed by 0.4 eV per atom on average, and a compound carries its elements' errors in proportion.", "The states at the Fermi level are averaged over about 0.1 eV.", "A label such as Hf1 counts that element's sites, in the structure's order.", "The formation energy is relative to hcp Hf, fcc Au, diamond Ge and N₂ molecules.", "Our list of phases has no other structure of this formula, so none was compared."], "structure": {"cell": {"a": 3.244, "c": 13.61}, "sites": [["Hf", "2g", 0, 0, 0.3462], ["Hf", "2h", "1/3", "2/3", 0.1625], ["Au", "1a", 0, 0, 0], ["Ge", "1d", "1/3", "2/3", 0.5], ["N", "2i", "2/3", "1/3", 0.2522]], "relaxed_in": "r²SCAN", "before_relaxation": {"source": "a calculated one from the Open Quantum Materials Database", "space_group": "P-6m2", "cell": {"a": 3.242, "c": 13.711}, "sites": [["Hf", "2g", 0, 0, 0.3456], ["Hf", "2h", "1/3", "2/3", 0.1633], ["Au", "1a", 0, 0, 0], ["Ge", "1d", "1/3", "2/3", 0.5], ["N", "2i", "2/3", "1/3", 0.2525]]}}, "values": {"formation_energy_eV_per_atom": -1.192, "energy_above_hull_meV_per_atom": 116, "cohesive_energy_eV_per_atom": 6.48, "band_gap_eV": 0.0, "states_at_fermi_level_per_eV_per_atom": 0.33, "unenhanced_sommerfeld_coefficient_mJ_per_K2_per_mol_of_atoms": 0.78, "density_g_per_cm3": 13.55, "volume_Å3_per_atom": 15.5, "magnetic_order": "none", "formation_energy_with_spin_orbit_eV_per_atom": -1.199, "band_gap_with_spin_orbit_eV": 0.0, "states_at_fermi_level_with_spin_orbit_per_eV_per_atom": 0.32, "dimensions_of_bonding": 3, "is_polar": false, "nearest_neighbours_Å": {"Hf–N": 2.24, "Hf–Ge": 2.81, "Hf–Au": 2.9}, "neighbours": {"Hf1": "3 N at 2.27 Å, 3 Ge at 2.81 Å and 9 Hf (3 at 3.12 and 6 at 3.24 Å)", "Hf2": "3 N at 2.24 Å, 3 Au at 2.90 Å and 9 Hf (3 at 3.12 and 6 at 3.24 Å)", "Au": "6 Hf at 2.90 Å and 6 Au at 3.24 Å [anticuboctahedron]", "Ge": "6 Hf at 2.81 Å [distorted trigonal prism]", "N": "6 Hf (3 at 2.24 and 3 at 2.27 Å) [NHf₆ octahedron]"}, "shortest_distances_of_other_pairs_Å": {"Ge–Ge": 3.24}, "lowest_mixture_of_other_formulas": [{"formula": "HfN", "space_group": "P6_3/mmc", "share_of_atoms": 0.375, "formation_energy_eV_per_atom": -1.918, "structure_is_from": "OQMD"}, {"formula": "Hf5Ge4", "space_group": "Pnma", "share_of_atoms": 0.281, "formation_energy_eV_per_atom": -0.763, "structure_is_from": "the Materials Project"}, {"formula": "Hf2AuN", "space_group": "Cmcm", "share_of_atoms": 0.25, "formation_energy_eV_per_atom": -1.276, "structure_is_from": "Alexandria"}, {"formula": "HfAu2", "space_group": "I4/mmm", "share_of_atoms": 0.094, "formation_energy_eV_per_atom": -0.596, "structure_is_from": "the Materials Project"}], "energy_above_that_mixture_meV_per_atom": 116}, "notes_on_the_results": {"notes": ["Through its 3 N, each Hf shares edges with 3 Hf, and corners with 9 Hf (Hf–N–Hf 91 to 179°). That count leaves out Au and Ge.", "The HfN in the mixture lies 39 meV per atom below a measured form, which is in space group Fm-3m (COD 1539063).", "No lower state came from starting with parallel spins."]}, "run_times": {"relaxation_and_ground_state": ["The learned potential PET-MAD, first guess at the structure, which DFT may not use (8 atoms): 9 s on 4 vCPUs (Intel Xeon).", "r²SCAN single point, 5 runs (8 atoms): from 8 s (363 k-points, light settings) to 26 s (98 k-points, spin-polarised) on 4 vCPUs (Intel Xeon), summing to 82 s.", "r²SCAN relaxation (8 atoms, 363 k-points, 6 steps): 18 s on 4 vCPUs (Intel Xeon).", "r²SCAN relaxation (8 atoms, 900 k-points, 4 steps): 17 s on 16 vCPUs (Intel Xeon).", "r²SCAN single point with band energies (8 atoms, 432 k-points, bands at 150 k-points): 20 s on 4 vCPUs (Intel Xeon).", "r²SCAN single point with density of states (8 atoms, 243 k-points, 1,944-point k-mesh for the density of states): 15 s on 4 vCPUs (Intel Xeon).", "r²SCAN+SOC single point with density of states (8 atoms, 243 k-points, 1,944-point k-mesh for the density of states): 50 s on 16 vCPUs (Intel Xeon).", "Together these used 27 vCPU-minutes."]}}